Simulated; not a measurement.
{"formula": "BaIrAuGa2", "space_group": "P4/mmm", "property": "Mössbauer parameters", "of": {"nucleus": "193Ir"}, "method": {"name": "r²SCAN", "program": "dft", "known_error": "These runs use's own PAW data, which differ from the ground state's."}, "notes": ["Spin–orbit coupling is left out, which can move the gradients at and beside Ir and Au. In our tests it moved some heavy elements' by next to nothing, and Bi's in Bi₂Se₃ by over half.", "The line was fitted to shifts from −2.26 to +0.26 mm/s, so one outside that range may be further off."], "structure": {"cell": {"a": 4.738, "c": 5.419}, "sites": [["Ba", "1a", 0, 0, 0], ["Ir", "1d", 0.5, 0.5, 0.5], ["Au", "1c", 0.5, 0.5, 0], ["Ga", "2e", 0, 0.5, 0.5]], "relaxed_in": "r²SCAN", "starting_structure": "a calculated one from the Alexandria database"}, "values": {"sites": {"Ir": {"isomer_shift_mm_per_s": 0.33, "quadrupole_splitting_mm_per_s": -0.34, "Vzz_1e21_V_per_m2": -2.17, "asymmetry": 0, "Vzz_axis": "along c"}}}, "ground_state": {"method": "r²SCAN", "program": "dft", "energy_above_hull_meV_per_atom": 88, "magnetic_order": "none"}, "notes_on_the_results": {"notes": ["The parameters are for atoms at rest. Velocities are for the γ ray of 73 keV. The splitting has the sign of eQVzz, for the ground level's tabulated quadrupole moment Q of +751 mb (Stone, IAEA, INDC(NDS)-0833, 2021).", "At Ir, a coarser mesh of k-points changes the quadrupole splitting by 0.08 mm/s.", "By Löwdin's projections in the DFT code, Ir's d orbitals hold 8.09 electrons, and dxy + dx²−y² − (dxz + dyz)/2 − dz² is −0.19, with z along the axis of Vzz. These counts move charge from anions to cations, so they compare only between sites with like neighbours, and to about 0.03 electron. A positive imbalance makes Vzz more positive, but uneven p orbitals, which aren't counted, often outweigh it.", "The isomer shift is against Ir metal, from the density at the nucleus by a straight line that is fitted to the measured shifts of 7 sites. So few sites make the known error itself unsure, and five of them are complex ions, which we calculated in salts of our own choice."]}, "run_times": {"this_property": ["r²SCAN single point with electric field gradients (5 atoms, 3,168 k-points): 24 s on 4 vCPUs (Intel Xeon).", "r²SCAN single point with electric field gradients on a coarser k-mesh as a check (5 atoms, 1,536 k-points): 14 s on 4 vCPUs (Intel Xeon).", "r²SCAN single point (5 atoms, 720 k-points): 12 s on 4 vCPUs (Intel Xeon).", "Together these used 3.3 vCPU-minutes."]}}